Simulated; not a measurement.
{"formula": "LaSeF", "space_group": "P6_3/mmc", "property": "point defect", "of": {"defect": "Ho on La's site"}, "method": {"name": "HSE06 supercell at one k-point, with the atoms held where r²SCAN left them after a search in PBEsol, and corrected for its size, with the 4f electrons of Ho held in the core, as many as Ho³⁺ has", "program": "VASP 6.6.1, with our DFT code for the band gap and the permittivities, and pydefect 0.10.1 for the correction", "known_error": "This sort of defect wasn't checked systematically, but donors' levels deeper than 0.1 eV were 0.3 eV from measured ones on average, and anion vacancies' 0.5 eV; any level at which the 4f shell of Ho gains or loses an electron is missing, and so is any charge that needs one."}, "notes": ["Charges from +2 to −2 were calculated, in a supercell of 48 atoms whose images lie 11.0 Å apart. There, at one mean-value k-point, away from Γ, VASP relaxed 14 defect structures with PBEsol, and then, with r²SCAN, the best at each charge that the defect held. A relaxation stops, often at its first step in the second functional, once it is predicted to gain under 4 meV more in the first or 8 meV in the second, and that gain is counted. One that runs out of steps may have up to 50 meV left. The size correction (after Kumagai and Oba) uses a static permittivity of 18 to 21 by axis.", "VASP then ran HSE06 on one of the defect's structures and on the perfect cell, with the atoms held. Those are the states that were stable in r²SCAN or might become so, and the hybrid hasn't tested any other charge. The valence-band top is the perfect cell's highest level, moved by r²SCAN's step from its k-point to the true top, and the gap of 2.6 eV is HSE06's by our DFT code.", "An electron that might trap itself beside it wasn't sought. Only the nearest neighbours are listed, so longer bonds may be left out.", "The remaining notes are on the crystal's structure and ground state.", "The gap in r²SCAN is typically 20 to 30% too narrow, by our tests."], "caution": "Some of these results are doubtful; see the notes after them.", "structure": {"cell": {"a": 4.223, "c": 8.247}, "sites": [["La", "2c", "1/3", "2/3", 0.25], ["Se", "2a", 0, 0, 0], ["F", "2d", "1/3", "2/3", 0.75]], "relaxed_in": "r²SCAN", "starting_structure": "a calculated one from the Materials Project"}, "values": {"host_band_gap_eV": 2.63, "stable_charges": [0], "transition_levels": []}, "ground_state": {"method": "r²SCAN", "program": "our DFT code", "energy_above_hull_meV_per_atom": 0, "magnetic_order": "none"}, "notes_on_the_results": {"notes": ["The defect is neutral at every Fermi level, with no level found in the gap. No positive state was found to be stable in the gap. No negative state was found to be stable in the gap.", "Counting from the valence-band top, the study from r²SCAN's energies, in the same gap, has no level in the gap.", "At a charge of 0, it has 3 F at 2.29 Å and 6 Se at 3.16 Å, where La had 3 F at 2.44 Å and 6 Se at 3.19 Å.", "The 4f electrons of Ho are held in the core, so any band edge, level or trapping that they would bring is left out. Much of the conduction-band bottom lies on La, whose 4f levels r²SCAN misplaces, so the defect's levels are less sure than usual.", "HSE06 often makes so wide a gap too narrow, by a few tenths of an eV or, in the widest, by over 2 eV, so levels may lie further from one edge or both than is given, and one just inside the true gap may be missed.", "The remaining notes are on the crystal's structure and ground state.", "Only estimates put some other structures of this formula higher, so one may still be lower. They rest partly on a stored DFT result in our DFT code's r²SCAN+D4, shifted by a fit to the scale of our DFT code's r²SCAN, and partly on structures that a learned potential relaxed, and DFT didn't."]}, "run_times": {"this_property": ["Our DFT code, r²SCAN single point (6 atoms, 108 k-points): 6 s on 4 vCPUs (AMD EPYC).", "Our DFT code, HSE06 single point (6 atoms, 108 k-points): 20 s on 16 vCPUs (AMD EPYC).", "Our DFT code, r²SCAN single point with band energies (6 atoms, 196 k-points, bands at 4 k-points): 6 s on 4 vCPUs (AMD EPYC).", "Our DFT code, r²SCAN DFPT Γ-point phonons, permittivity and Born charges with their ground state (6 atoms, 196 k-points, further k-points of its own for the field's response): 24 s on 16 vCPUs (AMD EPYC).", "pydefect, finite-size charge corrections, 14 runs: 2 to 4 s each on 4 vCPUs, summing to 34 s.", "Its runs, timed or not, include those on the perfect crystal, and the semilocal search for the defect's structures."]}}